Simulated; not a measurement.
{"material": "amorphous Si₆₈Ca₁₆P₁₆ oxide", "family": "silicate glasses and oxynitrides", "design": {"base": "Si", "second": "P", "second_percent": 16, "third": "Ca", "third_percent": 16, "fourth": null, "fourth_percent": 0, "nitrogen": 0}, "nominal_atomic_percent": {"Ca": 5.48, "O": 65.75, "P": 5.48, "Si": 23.29}, "method": "One cell of this glass, which learned potentials quenched from the melt and DFT then relaxed. One cell's values scatter about the glass's. Springs kept the hot anions from pairing. So fast a quench leaves more disorder than a real glass has, and the composition may really crystallise or unmix. VASP then calculated the cells in r²SCAN+rVV10 at one k-point, without spin. A cell counts as relaxed if no force is over 0.15 eV/Å. A learned potential proposes how the ions follow a strain or a field, and directions in which it slides are pinned. That can leave one cell's modulus a fifth too high. The moduli are Voigt's averages, an upper bound. Neighbours are counted within 1.32 times the cation's usual distance to its three nearest anions, and their means are over the cations. The mean bond length averages each kind of bond's median. The formation energy is from the elements' crystals and molecules, whose runs had their own cutoff and k-meshes, with no correction. The electrons' responses are plain r²SCAN's. The spectrum is of independent electrons on a finer mesh, with the empty bands raised by HSE06's shift. Tauc's line is fitted where α is 30,000 to 200,000 per cm, and no gap is given where it ends well below the cells' lowest transitions. The index is at 633 nm, from ε∞ in a finite field, with that spectrum's dispersion.", "check_against_measurements": {"summary": "Against measurements on dense films and bulk glasses of oxides and oxynitrides, this method's mean error, and its root-mean-square error in a change, were: density 1% low and 5% (45 cases); Young's modulus 18% low and 21% (29 cases); index 1% high and 3% (34 cases); dielectric constant κ 3% low and 37% (76 cases); Tauc gap 13% low and 23% (31 cases, and 1 with no value). Over amorphous materials of all sorts, they were 1% high and 2% for 50 bond lengths, and 1% high and 13% for 53 coordination numbers. No formation energy or thermal conductivity was compared.", "properties": {"density": {"bar": "met", "least_change_taken_as_resolved": "12%"}, "Young's modulus": {"bar": "missed, with an error in a change of 21% (23% among films), against a bar of 11% and 64% for predicting no change", "least_change_taken_as_resolved": "26%"}, "refractive index": {"bar": "missed, with an error in a change of 4.1% among films, against a bar of 3.5% and 19% for predicting no change", "least_change_taken_as_resolved": "7%"}, "dielectric constant κ": {"bar": "missed, with an error in a change of 37% (45% among films), against a bar of 15% and 90% for predicting no change", "least_change_taken_as_resolved": "57%"}, "Tauc gap": {"bar": "missed, with an error in a change of 23%, against a bar of 9% and 39% for predicting no change", "least_change_taken_as_resolved": "26%"}, "mean bond length": {"bar": "missed, with an error in a change of 2.7% among films, against a bar of 2% and 22% for predicting no change", "least_change_taken_as_resolved": "4%"}, "mean coordination number": {"bar": "missed, with an error in a change of 13% (15% among films), against a bar of 10% and 69% for predicting no change", "least_change_taken_as_resolved": "17%"}}}, "atoms_in_the_cell": {"Ca": 5, "O": 66, "P": 6, "Si": 23}, "density_g_per_cm3": 2.133, "youngs_modulus_gpa": 47.726, "mean_coordination": 4.235, "mean_bond_length_angstrom": 1.745, "formation_energy_ev_per_atom": -2.902, "static_dielectric_constant": 4.15, "refractive_index": 1.453, "tauc_gap_ev": 7.372, "bulk_modulus_gpa": 35.051, "shear_modulus_gpa": 18.744, "electronic_dielectric_constant": 2.087, "hse06_gap_between_levels_at_gamma_ev": 5.918, "failures": [], "structure_from_the_learned_potential": {"cubic_cell_side_angstrom": 11.743, "positions_angstrom": {"Ca": [[4.915, 4.047, 11.67], [7.169, 7.989, 4.909], [7.652, 4.02, 2.487], [3.853, 3.509, 8.46], [6.118, 2.504, 5.898]], "O": [[3.873, 5.914, 7.425], [1.351, 8.362, 1.352], [8.161, 9.477, 0.984], [2.984, 8.276, 6.725], [9.477, 5.21, 11.292], [6.818, 7.758, 11.166], [2.315, 9.993, 8.574], [3.933, 2.37, 10.431], [4.066, 5.228, 9.955], [7.271, 9.022, 8.884], [6.976, 4.54, 10.319], [3.566, 7.834, 9.261], [10.153, 0.46, 6.773], [6.057, 5.464, 1.3], [11.494, 4.191, 6.424], [4.455, 6.688, 2.814], [8.395, 6.632, 9.359], [6.444, 7.865, 2.077], [0.952, 9.852, 10.825], [0.02, 1.458, 2.189], [9.369, 2.893, 5.676], [9.398, 6.119, 2.014], [3.924, 2.522, 6.376], [0.095, 11.232, 8.64], [10.141, 0.877, 4.166], [8.791, 3.909, 8.974], [9.941, 1.009, 9.347], [8.902, 1.205, 11.734], [6.245, 3.217, 8.009], [9.876, 5.309, 4.535], [6.779, 5.954, 3.622], [10.893, 9.702, 1.108], [7.86, 0.868, 5.671], [7.015, 2.815, 0.66], [2.144, 0.422, 9.938], [9.316, 2.694, 2.419], [2.535, 0.363, 5.835], [5.266, 7.328, 5.656], [3.315, 1.962, 4.008], [4.869, 9.686, 7.874], [9.736, 7.794, 11.576], [7.2, 1.9, 10.079], [2.82, 6.472, 4.937], [6.988, 11.237, 7.541], [7.254, 10.171, 5.264], [0.116, 2.069, 7.768], [3.573, 4.365, 3.77], [5.523, 0.323, 5.666], [5.888, 6.799, 8.843], [2.038, 6.023, 2.372], [9.175, 7.812, 4.135], [1.713, 3.931, 7.974], [5.579, 9.791, 0.54], [5.668, 3.018, 3.745], [1.335, 11.061, 1.358], [6.61, 0.405, 0.288], [1.971, 1.681, 0.421], [4.002, 0.036, 11.707], [11.4, 0.587, 11.502], [11.361, 3.212, 3.983], [11.546, 7.022, 3.2], [4.092, 2.928, 1.774], [9.552, 10.516, 10.804], [1.549, 2.678, 5.745], [5.821, 10.978, 9.906], [11.682, 6.235, 0.712]], "P": [[6.818, 11.401, 5.958], [5.947, 6.416, 2.46], [0.833, 3.241, 7.026], [4.228, 3.041, 3.245], [2.898, 1.743, 5.566], [7.425, 1.637, 11.606]], "Si": [[5.435, 11.159, 11.451], [9.446, 1.239, 5.556], [8.496, 5.16, 10.014], [3.18, 5.906, 3.495], [7.074, 7.568, 9.562], [10.586, 2.064, 3.088], [9.977, 0.347, 10.822], [7.247, 3.315, 9.203], [3.82, 6.999, 6.139], [0.789, 6.938, 1.922], [9.591, 9.366, 0.234], [0.738, 9.715, 0.702], [4.303, 6.416, 8.945], [10.512, 3.955, 5.115], [10.977, 0.734, 8.12], [3.054, 1.203, 11.042], [10.074, 6.353, 0.538], [9.985, 6.644, 3.529], [6.214, 10.212, 8.546], [6.761, 8.716, 0.719], [3.42, 8.972, 8.096], [1.373, 10.806, 9.552], [0.753, 0.787, 0.964]]}}, "structure_relaxed_by_dft": {"cubic_cell_side_angstrom": 11.758, "positions_angstrom": {"Ca": [[4.914, 4.003, 11.71], [7.124, 8.037, 4.863], [7.679, 4.055, 2.471], [3.852, 3.527, 8.482], [6.161, 2.571, 5.923]], "O": [[3.887, 5.882, 7.494], [1.332, 8.393, 1.331], [8.171, 9.486, 0.995], [3.064, 8.242, 6.739], [9.499, 5.212, 11.31], [6.848, 7.768, 11.182], [2.315, 9.974, 8.567], [3.949, 2.36, 10.427], [4.08, 5.223, 10.019], [7.292, 9.024, 8.891], [6.988, 4.547, 10.356], [3.58, 7.835, 9.295], [10.135, 0.458, 6.778], [6.011, 5.457, 1.308], [11.512, 4.193, 6.426], [4.464, 6.692, 2.863], [8.413, 6.63, 9.38], [6.41, 7.863, 2.05], [0.948, 9.888, 10.82], [0.015, 1.49, 2.16], [9.383, 2.893, 5.674], [9.395, 6.121, 2.012], [3.956, 2.626, 6.367], [0.098, 11.251, 8.619], [10.17, 0.886, 4.161], [8.793, 3.901, 8.989], [9.954, 1.012, 9.351], [8.9, 1.184, 11.75], [6.234, 3.221, 8.05], [9.903, 5.322, 4.529], [6.802, 5.972, 3.595], [10.902, 9.745, 1.096], [7.865, 0.86, 5.644], [7.055, 2.828, 0.678], [2.145, 0.423, 9.907], [9.325, 2.714, 2.438], [2.587, 0.433, 5.967], [5.323, 7.203, 5.69], [3.342, 1.951, 4.047], [4.882, 9.704, 7.918], [9.751, 7.806, 11.604], [7.201, 1.905, 10.117], [2.866, 6.372, 4.996], [7.013, 11.234, 7.526], [7.141, 10.217, 5.228], [0.1, 2.065, 7.731], [3.528, 4.327, 3.621], [5.519, 0.407, 5.732], [5.898, 6.801, 8.881], [2.026, 6.096, 2.416], [9.126, 7.816, 4.129], [1.697, 3.918, 8.007], [5.591, 9.81, 0.522], [5.665, 3.064, 3.783], [1.332, 11.097, 1.343], [6.588, 0.437, 0.309], [1.967, 1.691, 0.375], [3.993, 0.008, 11.667], [11.408, 0.587, 11.503], [11.383, 3.214, 3.991], [11.518, 7.08, 3.184], [4.17, 2.768, 1.776], [9.552, 10.526, 10.808], [1.573, 2.712, 5.756], [5.895, 11.011, 9.92], [11.696, 6.241, 0.726]], "P": [[6.794, 11.448, 5.962], [5.935, 6.418, 2.458], [0.833, 3.246, 7.032], [4.247, 3.0, 3.235], [2.937, 1.794, 5.609], [7.434, 1.643, 11.639]], "Si": [[5.45, 11.183, 11.454], [9.451, 1.235, 5.545], [8.517, 5.157, 10.034], [3.181, 5.895, 3.509], [7.099, 7.571, 9.578], [10.604, 2.077, 3.083], [9.982, 0.345, 10.827], [7.247, 3.317, 9.239], [3.866, 6.929, 6.184], [0.772, 6.98, 1.927], [9.599, 9.383, 0.232], [0.733, 9.753, 0.684], [4.32, 6.41, 9.007], [10.525, 3.966, 5.115], [10.98, 0.736, 8.114], [3.055, 1.194, 11.022], [10.09, 6.359, 0.541], [9.968, 6.665, 3.526], [6.247, 10.228, 8.558], [6.768, 8.731, 0.715], [3.444, 8.964, 8.117], [1.377, 10.816, 9.53], [0.75, 0.807, 0.94]]}}, "run_times": ["melt and quench on the learned potential PET-MAD-S 1.6 (with VASP's single points, to correct its pressure), 5 runs (98 to 102 atoms): 5,113 to 14,412 s each on 4 vCPUs (AMD EPYC).", "r²SCAN+rVV10 relaxation in VASP, 6 runs (98 to 102 atoms): 267 to 1,969 s each on 16 vCPUs (AMD EPYC, Intel Xeon).", "r²SCAN response to a field in VASP, 4 runs (98 to 102 atoms): 835 to 1,797 s each on 16 vCPUs (AMD EPYC, Intel Xeon).", "r²SCAN response to a field in VASP (again, by damped steps, as the Born charges had missed their sum rule), 3 runs (98 to 100 atoms): 1,190 to 2,607 s each on 16 vCPUs (AMD EPYC, Intel Xeon).", "r²SCAN+rVV10 force constants in VASP, 4 runs (98 to 102 atoms): 696 to 1,358 s each on 16 vCPUs (AMD EPYC, Intel Xeon).", "r²SCAN+rVV10 elastic constants in VASP, 6 runs (98 to 102 atoms): 919 to 2,211 s each on 16 vCPUs (AMD EPYC, Intel Xeon).", "HSE06 levels in VASP, 4 runs (98 to 102 atoms): 136 to 267 s each on 16 vCPUs (AMD EPYC, Intel Xeon).", "r²SCAN optical spectrum in VASP, 4 runs (98 to 102 atoms): 435 to 802 s each on 16 vCPUs (AMD EPYC, Intel Xeon).", "melt and quench on the learned potential PET-MAD-S 1.6 (100 atoms): 5,937 s on 4 vCPUs (AMD EPYC)."]}